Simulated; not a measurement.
{"property": "XPS core-level shifts at a defect", "host": "bixbyite Sc₂O₃", "formula": "Sc2O3", "space_group": "Ia-3", "defect": "Zr on a site of Sc next to Zr on a site of Sc", "symbol": "Zr_Sc–Zr_Sc(-2)", "charge": -2, "series": ["Core-level shifts of Zr in bixbyite Sc₂O₃", "Core-level shifts of the host's atoms around a guest on a site of Sc next to Zr on a site of Sc in bixbyite Sc₂O₃"], "method": "Every value is calculated by DFT, and not measured, in the plane-wave PAW program VASP 6.6.1. The cell has 160 sites, on a lattice from r²SCAN in our DFT code, with one mean-value k-point, a cutoff of 410 eV and the PAW files O, Sc_sv and Zr_sv. The start is the lowest state of this charge in an earlier search of many sites, shapes and spins, in r²SCAN and HSE06. Its relaxation is in the meta-GGA r²SCAN, as a closed shell. That state's bonds, charges and core levels are used to choose at most three atoms, within 5.5 Å of the defect. On that structure, r²SCAN, the screened hybrid HSE06 and the GGA PBEsol give each one's binding energy as the difference of two total energies (ΔSCF), without and with a whole core hole. Its electron leaves the cell, the valence electrons relax, and the atoms and the other core electrons are held. The hole has no spin, and there is no spin–orbit coupling. Such an energy holds a constant of the PAW file, so only its shift is given, from a reference in the same supercell. Our own code aligns each cell with the perfect one by its far atoms' core levels, and takes out the potential of a charged defect's images, as Kumagai and Oba's point charges (Phys. Rev. B 89, 195205) in the crystal's calculated static permittivity. Bader charges are from critic2, with the smooth valence density summed in the whole density's basins, so they can differ from all-electron ones. The warm-ups start from neutral atoms' density, which in a charged cell draws a harmless warning from VASP's mixer (BRMIX).", "definitions": "A positive shift is to a higher binding energy. It's that between two peaks of one sample, with one Fermi level, in the limit of few defects. A defect that moves the Fermi level also moves all the peaks together, which isn't counted. A charged defect's own potential is counted, with no screening by free carriers or by a nearby defect of the other sign. The initial-state part is from the Kohn–Sham core level in the ground state, and the screening part is the rest, which is negative where the electrons screen the hole better than at the reference. The final state is the one that an SCF with a closed shell reached, and there are no satellites, widths or intensities. Few atoms lie beside a dilute defect, so a shift doesn't show that its peak could be seen. A small v is a vacancy.", "lab_check": "This method missed its lab check, whose mark was a mean miss of 25%. On 36 shifts of a host's atom with one or two known bonds changed, r²SCAN's mean miss was 0.63 eV, or 56% of the measured shifts' mean size (59% in HSE06 and 52% in PBEsol). Of the 34 that were measured at 0.3 eV or more, it gave 33 the right sign and 1 almost no shift, but it gave the smaller shift of Si–H in silicon the wrong sign. All are lines of O, C, Si, Ge or As, so no metal's line was checked, and none was measured at a lone defect in a bulk crystal. They are of the same bond at a surface, at an interface or in a film, where its strain, screening and charge differ. Our shift was too large in 13 of the 14 where our defect was charged (mostly O–H), and too small in 15 of the 22 where it was neutral. On 6 shifts between two forms of a guest, mostly in heavily doped or implanted samples, r²SCAN's mean miss was 2.55 eV (89%), with every sign right. Most of that miss is from two shifts in SiO₂ between forms of opposite charge, which it made about 2.5 times too large.", "known_error": "In our tests in r²SCAN, a cell about twice as large moved 35 shifts at 16 charged defects by a mean 0.02 eV (1.5% of their mean size) and at most 0.08, and 12 shifts at 6 neutral ones by a mean 0.04 eV (6%) and at most 0.15, at a deep defect in silicon. A cutoff of 600 eV with harder PAW files for the light elements moved 20 shifts by a mean 0.01 eV (0.7%). Like atoms' core levels in the perfect cells differ by up to 0.04 eV, and mostly by under 0.01, so a shift of under 0.1 eV means little. Searching 61 defects again, with three times the random moves, found a lower state at 7 of their 183 stable charges (4%).", "lines": [{"line": "Zr 3d", "atom": "Zr1", "which": "the defect's own Zr", "neighbours_in_r²SCAN": "6 O at 2.04 to 2.46 Å", "Bader_charge_in_r²SCAN_e": 1.91, "against": "the line of Zr_Sc(+1) in the same crystal", "note": "With the hole the far atoms feel only part of the charge that they do of a hole in the perfect crystal (64% in r²SCAN, 62% in HSE06 and 65% in PBEsol). So some charge may have fallen towards that hole, or another final state may lie close by, and this shift is less sure.", "shift_eV": {"r²SCAN": -3.02, "HSE06": -3.43, "PBEsol": -2.66}, "agreement_between_methods": "The three methods agree on the sign. They span 0.77 eV, or 25% of their mean size.", "parts_in_r²SCAN_eV": {"initial_state": -1.78, "screening": -1.24}, "alignment_and_images_included_in_r²SCAN_eV": -0.51, "reference_sites_in_r²SCAN": [{"neighbours": "6 O at 2.07 to 2.15 Å", "Bader_charge_e": 2.61}]}, {"line": "O 1s", "atom": "O4", "which": "the O whose bonds the defect changes most, or one of several such, which is on or near a site of its own, 2.0 Å from the nearest part of the defect", "neighbours_in_r²SCAN": "2 Sc at 2.01 to 2.15 Å and 2 Zr at 2.04 to 2.14 Å", "Bader_charge_in_r²SCAN_e": -1.39, "against": "the line of O in the perfect crystal", "shift_eV": {"r²SCAN": -0.13, "HSE06": -0.22, "PBEsol": -0.03}, "agreement_between_methods": "The three methods don't settle the sign, as at least one is within 0.1 eV of zero. They span 0.19 eV, or 150% of their mean size.", "parts_in_r²SCAN_eV": {"initial_state": -0.01, "screening": -0.12}, "alignment_and_images_included_in_r²SCAN_eV": -0.24, "reference_sites_in_r²SCAN": [{"neighbours": "4 Sc at 2.08 to 2.16 Å", "Bader_charge_e": -1.38}]}, {"line": "Sc 2p", "atom": "Sc20", "which": "of the Sc at and around the defect, the one with the largest initial-state shift, which is on or near a site of its own, 3.3 Å from the nearest part of the defect", "neighbours_in_r²SCAN": "6 O at 2.11 to 2.23 Å", "Bader_charge_in_r²SCAN_e": 1.9, "against": "the line of Sc on the same kind of site in the perfect crystal", "no_value": {"r²SCAN": "With the core hole, the far atoms feel about half of the usual charge or less, by a rough test of ours. So unless a filled defect level is only polarised, the valence band may have given the defect much of an electron, leaving a hole spread over the cell, whose energy this cell can't give."}}], "structure_in_r²SCAN": {"shape": "One Zr lies 0.33 Å from a 6-fold site of Sc, with 6 O at 2.04 to 2.46 Å. One Zr lies 0.37 Å from a 6-fold site of Sc, with 6 O at 2.04 to 2.53 Å. Those two atoms are 3.16 Å apart. The site of Sc that holds Zr is of kind 2 of 2, which has 6 O at 2.08 to 2.16 Å in the perfect crystal. The site of Sc that holds Zr is of kind 2 of 2, which has 6 O at 2.08 to 2.16 Å in the perfect crystal.", "largest_force_eV_per_Å": 0.02, "triplet_above_the_closed_shell_at_this_structure_and_k_point_eV": 0.53, "nearest_and_most_shifted_atoms": {"columns": "atom, x, y and z (Å from the defect's middle), Bader charge (e), and initial-state shift (eV; O 1s, Sc 2p and Zr 3d) from its own site in the perfect crystal, or for one of the defect's own atoms from its reference", "rows": ["Zr1 -1.205 -1.005 0.199 +1.91 -1.78", "Zr2 1.205 1.006 -0.199 +1.81 -1.82", "O3 0.705 2.415 1.185 -1.38 -0.20", "O4 0.173 -0.557 -1.241 -1.39 -0.01", "O5 2.555 0.168 1.191 -1.39 -0.29", "O6 -2.195 0.056 1.736 -1.38 -0.26", "O7 0.182 -2.343 1.075 -1.39 -0.29", "O8 0.179 2.360 -1.608 -1.42 -0.36", "O9 -2.627 0.049 -1.125 -1.42 -0.38", "O10 -2.476 -2.601 1.220 -1.39 -0.32", "O11 2.818 0.018 -1.475 -1.39 -0.31", "O12 -2.023 -2.583 -1.507 -1.38 -0.57", "O13 2.824 2.755 -1.040 -1.37 -0.60", "Sc14 -1.010 0.841 -2.372 +1.98 -0.59", "Sc15 -3.379 1.239 0.401 +2.02 -0.48", "Sc16 -0.615 3.610 0.007 +2.02 -0.42", "Sc17 -3.486 -1.293 2.516 +2.06 -0.63", "Sc18 -0.842 1.473 2.310 +1.91 -1.02", "Sc19 1.542 -1.291 -2.521 +2.05 -0.67", "Sc20 1.372 -1.145 2.360 +1.90 -1.05", "Sc21 -3.405 -1.315 -2.427 +2.06 -0.60", "O22 -2.516 2.268 3.814 -1.38 -0.60"]}, "references": {"Zr_Sc(+1)": "One Zr lies on a 6-fold site of Sc, with 6 O at 2.07 to 2.15 Å. The site of Sc that holds Zr is of kind 2 of 2, which has 6 O at 2.08 to 2.16 Å in the perfect crystal."}, "primitive_cell_Å": ["4.9169 4.9169 4.9169", "4.9169 -4.9169 -4.9169", "-4.9169 4.9169 -4.9169"], "supercell_matrix": [[1, 2, 1], [-2, -1, -1], [-1, 0, 1]], "nearest_image_Å": 13.9}, "run_times": ["r²SCAN relaxation in VASP, with core levels and a triplet's single point, 2 runs (160 atoms): 628 to 1,451 s each on 16 vCPUs (AMD EPYC).", "r²SCAN relaxation of the perfect cell in VASP, with core levels (160 atoms): 527 s on 16 vCPUs (AMD EPYC).", "r²SCAN single point in VASP, and its Bader charges in critic2, 3 runs (160 atoms): 238 to 512 s each on 16 vCPUs (AMD EPYC).", "r²SCAN single points without a core hole and with each, in VASP, from a semilocal warm-up, 4 runs (160 atoms): 513 to 2,832 s each on 16 vCPUs (AMD EPYC, Intel Xeon).", "HSE06 single point without a core hole, in VASP, from a semilocal warm-up, 3 runs (160 atoms): 1,832 to 2,988 s each on 16 vCPUs (AMD EPYC, Intel Xeon).", "HSE06 single point with a core hole, in VASP, from a semilocal warm-up, 4 runs (160 atoms): 1,869 to 2,514 s each on 16 vCPUs (AMD EPYC).", "PBEsol single points without a core hole and with each, in VASP, from a semilocal warm-up, 3 runs (160 atoms): 426 to 2,437 s each on 16 vCPUs (AMD EPYC, Intel Xeon).", "PBEsol single point without a core hole, in VASP, from a semilocal warm-up (160 atoms): 157 s on 16 vCPUs (AMD EPYC)."]}